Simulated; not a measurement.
{"formula": "Y6Mg5Al", "space_group": "Cmmm", "property": "electric field gradients and quadrupole couplings", "method": {"name": "r²SCAN", "program": "dft", "known_error": "In our tests on 74 crystals, 83 quadrupole couplings of various elements lay typically 10% from the measured ones, and within 25% four times in five, though small ones can be far off."}, "notes": ["The gradients are for atoms at rest. Vzz is the tensor's principal value of largest size. A coupling is the size of eQVzz/h, for the isotope's tabulated quadrupole moment Q (Stone, IAEA, INDC(NDS)-0833, 2021). A site's number counts its element's sites in the structure's order."], "caution": "Some of these results are doubtful; see the notes after them.", "structure": {"cell": {"a": 5.335, "b": 16.029, "c": 7.539}, "sites": [["Y", "4k", 0, 0, 0.2594], ["Y", "8n", 0, 0.3379, 0.2559], ["Mg", "2b", 0.5, 0, 0], ["Mg", "4i", 0, 0.1682, 0], ["Mg", "4j", 0, 0.1714, 0.5], ["Al", "2c", 0.5, 0, 0.5]], "relaxed_in": "r²SCAN", "starting_structure": "a calculated one from the Alexandria database"}, "values": {"sites": {"Y1": {"Vzz_1e21_V_per_m2": -0.77, "asymmetry": 0.73}, "Y2": {"Vzz_1e21_V_per_m2": -0.96, "asymmetry": 0.0}, "Mg1": {"Vzz_1e21_V_per_m2": 0.48, "asymmetry": 0.17, "isotope": "25Mg", "quadrupole_coupling_size_MHz": 2.29, "highest_NQR_line_MHz": 0.683}, "Mg2": {"Vzz_1e21_V_per_m2": -0.07, "asymmetry": 0.46, "isotope": "25Mg", "quadrupole_coupling_size_MHz": 0.333, "highest_NQR_line_MHz": 0.096}, "Mg3": {"Vzz_1e21_V_per_m2": -0.07, "asymmetry": 0.93, "isotope": "25Mg", "quadrupole_coupling_size_MHz": 0.335, "highest_NQR_line_MHz": 0.09}, "Al": {"Vzz_1e21_V_per_m2": 0.21, "asymmetry": 0.4, "Vzz_axis": "along a", "isotope": "27Al", "quadrupole_coupling_size_MHz": 0.744, "highest_NQR_line_MHz": 0.217}}}, "ground_state": {"method": "r²SCAN", "program": "dft", "energy_above_hull_meV_per_atom": 2, "magnetic_order": "none"}, "notes_on_the_results": {"notes": ["At Al, a coarser mesh of k-points changes the gradient by 8%.", "By Löwdin's projections, Al's p orbital along the axis of Vzz holds 0.95 electrons, and the two across it 0.97 each on average. These counts move charge from anions to cations, so they compare only between sites with like neighbours, and to about 0.03 electron. In our tests an imbalance of under 0.2 electron followed the gradient poorly.", "At Y1, Y2, Mg1, Mg2 and Mg3, a coarser mesh of k-points may change the gradient by up to a quarter, or by 0.04 × 10²¹ V/m² where it is small.", "Where the asymmetry is near 1, Vzz's sign and axis say little."]}, "run_times": {"this_property": ["r²SCAN single point with electric field gradients, 2 runs (12 atoms): 7 s (270 k-points) and 11 s (576 k-points) on 16 vCPUs (AMD EPYC).", "r²SCAN single point (12 atoms, 270 k-points): 11 s on 16 vCPUs (AMD EPYC).", "Together these used 7.7 vCPU-minutes."]}}